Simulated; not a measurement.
{"formula": "Li2CoGeS4", "space_group": "Pc", "property": "orbital make-up of the electronic states", "method": {"name": "r²SCAN, with Löwdin's projections of the states", "program": "our DFT code", "known_error": "In our tests on 61 crystals, our DFT code and VASP agreed within 0.05 eV on a centre and 1 point on a share nine times in ten, but another choice of orbitals often changes a share by 10 to 60% of itself, and typically moves a centre by 0.1 eV, or by 0.3 for an early metal's d and 0.7 for a metal's p."}, "notes": ["Our DFT code projects the states on free atoms' orbitals, made orthogonal by Löwdin's method, and our own script averages over energy, so counts and shares are approximate.", "A shell's centre is the mean energy of the middle 80% of its filled states, over all its element's atoms, and its marks are the means around their 10% and 90% points. Its count includes its share of the bonds, so a formally empty shell has one too.", "Energies are from the valence-band top, and states are counted down to −12 eV, or −17 for Ge 4s, Ge 4p and S 3p. A shell may have gaps between its marks, so its centre is a mean and needn't be a level. Weight in a distant band can pull a mark far out, and the centre too.", "The shares of the highest filled and the lowest empty state are means over any states that are degenerate with them. Those within 0.3 eV can differ, since a flatter band nearby can outweigh that state.", "The rest of the states lies in shells that aren't named, such as most elements' outer s, or in no orbital, as between the atoms. Most metals' empty p shells aren't projected on, so their neighbours' counts and shares take in part of that weight.", "The remaining notes are on the crystal's structure and ground state.", "r²SCAN can choose the wrong magnetic order, or give one to a crystal that really has none."], "caution": "The crystal's structure or ground state is in some doubt; see the notes after the results.", "values": {"filled_shells": {"Co 3d": {"electrons_per_atom": 7.4, "centre_eV": -2.18, "lower_mark_eV": -4.2, "upper_mark_eV": -0.3}, "Ge 4s": {"electrons_per_atom": 1.2, "centre_eV": -10.08, "lower_mark_eV": -14.0, "upper_mark_eV": -6.7}, "Ge 4p": {"electrons_per_atom": 2.2, "centre_eV": null, "lower_mark_eV": null, "upper_mark_eV": -2.5}, "S 3p": {"electrons_per_atom": 4.9, "centre_eV": -2.54, "lower_mark_eV": -5.0, "upper_mark_eV": -0.8}}, "shares_within_0.3_eV_of_the_valence_band_top_percent": {"Co 3d": 64, "S 3p": 32, "Ge 4p": 1, "the rest": 3}, "shares_within_0.3_eV_of_the_conduction_band_bottom_percent": {"Co 3d": 66, "S 3p": 18, "Ge 4s": 4, "Ge 4p": 3, "the rest": 9}, "shares_of_the_highest_filled_state_percent": {"Co 3d": 57, "S 3p": 40, "the rest": 2}, "shares_of_the_lowest_empty_state_percent": {"Co 3d": 63, "S 3p": 18, "Ge 4s": 7, "Ge 4p": 2, "the rest": 10}}, "structure": {"cell": {"a": 6.215, "b": 6.517, "c": 9.993, "beta": 128.37}, "sites": [["Li", "2a", 0, 0.1587, 0], ["Li", "2a", 0.2518, 0.331, 0.7559], ["Co", "2a", 0.7422, 0.3227, 0.2477], ["Ge", "2a", 0.494, 0.1767, 0.5021], ["S", "2a", 0.1271, 0.1913, 0.4937], ["S", "2a", 0.3919, 0.3198, 0.2673], ["S", "2a", 0.6178, 0.1478, 0.0121], ["S", "2a", 0.8394, 0.3428, 0.7341]], "relaxed_in": "r²SCAN", "starting_structure": "a calculated one from the Materials Cloud three-dimensional crystals database, as copied in the data set Massive Atomic Diversity"}, "ground_state": {"method": "r²SCAN", "program": "our DFT code", "energy_above_hull_meV_per_atom": 0, "magnetic_order": "antiferromagnetic"}, "notes_on_the_results": {"notes": ["Part of Ge 4p lies far down, among the s bands, which pull its lower mark down to −12.6 eV, and can pull its centre too, which comes out at −6.42 eV, so neither is given as a value.", "The remaining notes are on the crystal's structure and ground state.", "Without a U, the gap in r²SCAN of a compound with moments on an open d shell can be several times too narrow."]}, "run_times": {"this_property": ["Our DFT code, r²SCAN single point with density of states (32 atoms, 36 k-points, 324-point k-mesh for the density of states, spin-polarised): 5.0 min on 16 vCPUs (AMD EPYC)."]}}